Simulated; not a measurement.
{"formula": "Ba3LaRhO6", "space_group": "R-3c", "property": "lattice thermal conductivity", "of": {"temperature_K": 600}, "method": {"name": "the phonons' Boltzmann equation with three-phonon, four-phonon and isotope scattering, and wave-like tunnelling between branches, on forces from r²SCAN", "program": "The DFT code, phono3py 4.13 and FourPhonon 1.3, with our own scripts for the force constants", "known_error": "In our test of r²SCAN near 300 K on 7 crystals with such strongly damped phonons, it was typically a factor of 1.4 from the measured value, and mostly too low."}, "notes": ["The crystal is taken as perfectly ordered, and any mixing of its elements on one kind of site, as in a solid solution, would usually lower the conductivity, and greatly if their masses differ widely.", "The conductivity is a mean over directions, for the perfect lattice as it is at 0 K, whether or not that survives to this temperature.", "The force constants were fitted to the forces in 64 randomly displaced supercells, with Born charges found by perturbation theory with r²SCAN.", "The strongest bonds set the cubic forces' share, which says little of a loosely held atom.", "The carriers' medians are weighted by the heat that each mode carries, and that of the free path needn't be the product of the other two. These medians follow whichever modes still carry the heat, so more scattering can raise them.", "Branches are counted from the lowest at each wavevector.", "The phonons' mesh has 375 wavevectors, and a listed mode's share of the heat is that of all its equivalent wavevectors together. The modes nearest Γ also stand for the longer waves that the mesh misses, so their shares, and those of the lowest frequencies, depend on the mesh.", "Tunnelling between branches is in the conductivity, and is left out of the shares of the heat and of the medians.", "Wavevectors q are in the reciprocal axes of the conventional cell.", "The remaining notes are on the crystal's structure and ground state.", "In our tests on compounds of Rh, Ir, Pd, Pt or Au with oxygen or a halogen, the gap in r²SCAN was typically 30 to 50% narrower than HSE06's, which may itself be too wide."], "caution": "Some of these results are doubtful; see the notes after them.", "values": {"conductivity_W_per_m_K": 2.3, "conductivity_by_axis_W_per_m_K": {"a": 2.0, "b": 2.0, "c": 3.0}, "isotopically_pure_conductivity_W_per_m_K": 2.3, "conductivity_in_100_nm_grains_W_per_m_K": 2.0, "conductivity_by_axis_within_one_100_nm_grain_W_per_m_K": {"a": 1.7, "b": 1.7, "c": 2.5}, "frequency_below_which_heat_is_carried_in_100_nm_grains_cm-1": {"50%": 66, "90%": 206}, "percent_of_heat_by_the_lowest_three_branches_in_100_nm_grains": 57, "lattice_thermal_diffusivity_mm2_per_s": 0.99, "isochoric_heat_capacity_MJ_per_m3_K": 2.37, "heat_carriers": {"median_free_path_nm": 13, "median_speed_km_per_s": 2.5, "median_lifetime_ps": 4.2, "percent_of_heat_capacity_that_carries_half_the_heat": 0.99}, "frequency_below_which_heat_is_carried_cm-1": {"50%": 57, "90%": 166}, "percent_of_heat_by_frequency_cm-1": {"0 to 50": 46, "50 to 100": 29, "100 to 150": 11, "150 to 200": 5, "200 to 250": 3, "250 to 300": 1, "300 to 350": 1, "over 350": 4}, "percent_of_heat_by_branch": {"1": 20, "2": 21, "3": 22, "4": 3, "5": 2, "6": 1, "7 to 66": 30}, "modes_that_carry_the_most_heat": [{"branch": 3, "at": "q = (1/5, 0, 0)", "equivalent_wavevectors": 6, "frequency_cm-1": 35, "speed_km_per_s": 4.7, "lifetime_ps": 14, "percent_of_heat": 5.7}, {"branch": 1, "at": "q = (1/5, 0, 0)", "equivalent_wavevectors": 6, "frequency_cm-1": 18, "speed_km_per_s": 2.5, "lifetime_ps": 34, "percent_of_heat": 3.9}, {"branch": 3, "at": "q = (0, 0, 1/5)", "equivalent_wavevectors": 2, "frequency_cm-1": 31, "speed_km_per_s": 5.4, "lifetime_ps": 21, "percent_of_heat": 2.9}, {"branch": 2, "at": "q = (1/5, 0, 0)", "equivalent_wavevectors": 6, "frequency_cm-1": 20, "speed_km_per_s": 2.6, "lifetime_ps": 21, "percent_of_heat": 2.8}, {"branch": 3, "at": "q = (0, 1/5, 1/5)", "equivalent_wavevectors": 6, "frequency_cm-1": 45, "speed_km_per_s": 4.7, "lifetime_ps": 7.8, "percent_of_heat": 2.6}, {"branch": 3, "at": "q = (1/5, 0, 1/5)", "equivalent_wavevectors": 6, "frequency_cm-1": 47, "speed_km_per_s": 4.8, "lifetime_ps": 7.5, "percent_of_heat": 2.5}, {"branch": 2, "at": "q = (0, 1/5, 1/5)", "equivalent_wavevectors": 6, "frequency_cm-1": 27, "speed_km_per_s": 2.8, "lifetime_ps": 19, "percent_of_heat": 2.2}, {"branch": 2, "at": "q = (1/5, 0, 1/5)", "equivalent_wavevectors": 6, "frequency_cm-1": 26, "speed_km_per_s": 2.7, "lifetime_ps": 19, "percent_of_heat": 2.1}], "heat_capacity_weighted_anharmonic_linewidth_percent_of_frequency": 4.7, "cubic_forces_at_classical_thermal_displacements_percent_of_harmonic": 23, "four_phonon_percent_of_heat_carrying_phonons_scattering": 8, "tunnelling_percent_of_conductivity": 20}, "structure": {"cell": {"a": 10.356, "c": 11.926}, "sites": [["Ba", "18e", 0.3692, 0, 0.25], ["La", "6a", 0, 0, 0.25], ["Rh", "6b", 0, 0, 0], ["O", "36f", 0.0203, 0.1736, 0.3934]], "relaxed_in": "r²SCAN", "starting_structure": "a guess, made by putting other elements into another crystal's structure, and relaxing or resizing it with learned potentials"}, "ground_state": {"method": "r²SCAN", "program": "dft", "energy_above_hull_meV_per_atom": 0, "magnetic_order": "none"}, "notes_on_the_results": {"notes": ["The conductivity would be 7% higher without four-phonon scattering, and unchanged in the relaxation-time approximation.", "Our own correction for the longest sound waves, which phono3py's mesh samples poorly, gives 10% of the conductivity.", "The grains' walls are taken to scatter every phonon. The conductivity in grains includes 0.47 W/(m K) of tunnelling, which was calculated again with the walls' scattering added to the modes' widths. The values by axis within one grain include tunnelling.", "Tunnelling isn't calculated again for the mean values without four-phonon scattering and with one isotope of each element, but is held at 0.47 W/(m K).", "By the fitted force constants, the lowest optical mode at Γ is 76 cm⁻¹, moving the atoms mostly perpendicular to c, with 55% of its kinetic energy on Ba and 40% on La; and the lowest mode of the waves that double the cell, at q = (1/2, 0, 1/2), is 54 cm⁻¹, moving the atoms mostly perpendicular to c, with 62% of its kinetic energy on Ba and 22% on La. A mode can be low because its atoms are heavy, so these shares needn't show which atom is held most loosely.", "At 600 K its phonons are strongly damped. Heat then also shifts their frequencies, which is left out, and can change the value by a third or more.", "A separate calculation of its harmonic spectrum, by frozen waves, found no imaginary mode at its own wavevectors."]}, "run_times": {"this_property": ["Drawing of randomly displaced supercells: 2 s on 4 vCPUs (AMD EPYC).", "r²SCAN single point, 68 runs: from 8 s (66 atoms, 4 k-points) to 47 s (110 atoms, 2×2×2 k-mesh) on 16 vCPUs (AMD EPYC), summing to 19 min.", "r²SCAN DFPT permittivity and Born charges with their ground state (22 atoms, 54 k-points, further k-points of its own for the field's response): 20 s on 16 vCPUs (AMD EPYC).", "phono3py and FourPhonon, phonon Boltzmann transport with three-phonon scattering and randomly sampled four-phonon processes, after a fit of force constants to given forces (22 atoms, 375 three-phonon q-points): 6.2 min on 16 vCPUs (AMD EPYC).", "Together these used 6.7 vCPU-hours."]}}